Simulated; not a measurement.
{"formula": "CaLa2CrO6", "space_group": "P-1", "property": "electric field gradients and quadrupole couplings", "method": {"name": "r²SCAN+U (U = 1 eV on Cr)", "program": "dft", "known_error": "In our tests on 74 crystals, none a known magnet or with a U, 83 quadrupole couplings lay typically 10% from the measured ones, but small ones can be far off, and in four salts with nearly degenerate d orbitals Fe's Mössbauer splittings were mostly 1.6 to 3 times too large."}, "notes": ["The gradients are for atoms at rest. Vzz is the tensor's principal value of largest size. A coupling is the size of eQVzz/h, for the isotope's tabulated quadrupole moment Q (Stone, IAEA, INDC(NDS)-0833, 2021). A site's number counts its element's sites in the structure's order.", "The gradients are those of the magnetic state, whose order, uneven filling of the orbitals or slight distortion can give a site a gradient or an asymmetry that the structure's symmetry forbids. Where it makes a site's atoms differ, the largest is given. An NQR line leaves out the hyperfine field of that order, which would split it.", "The remaining notes are on the crystal's structure and ground state.", "r²SCAN+U can choose the wrong magnetic order, or give one to a crystal that really has none.", "With a U, an order of the d orbitals can distort a crystal far more than it really does."], "caution": "Some of these results are doubtful; see the notes after them.", "structure": {"cell": {"a": 5.549, "b": 5.674, "c": 5.761, "alpha": 91.7, "beta": 118.74, "gamma": 118.54}, "sites": [["Ca", "1a", 0, 0, 0], ["La", "2i", 0.4906, 0.2494, 0.7283], ["Cr", "1g", 0, 0.5, 0.5], ["O", "2i", 0.1161, 0.808, 0.3412], ["O", "2i", 0.1283, 0.3397, 0.3283], ["O", "2i", 0.4467, 0.7196, 0.828]], "relaxed_in": "r²SCAN+U (U = 1 eV on Cr)", "starting_structure": "a calculated one from the Alexandria database"}, "values": {"sites": {"Ca": {"Vzz_1e21_V_per_m2": -2.18, "asymmetry": 0.87, "isotope": "43Ca", "quadrupole_coupling_size_MHz": 2.15, "highest_NQR_line_MHz": 0.424}, "La": {"Vzz_1e21_V_per_m2": -13.5, "asymmetry": 0.77, "Vzz_axis": "towards a neighbouring O", "isotope": "139La", "quadrupole_coupling_size_MHz": 67.5, "highest_NQR_line_MHz": 13.5}, "Cr": {"Vzz_1e21_V_per_m2": -8.85, "asymmetry": 0.24, "isotope": "53Cr", "quadrupole_coupling_size_MHz": 32.1, "highest_NQR_line_MHz": 16.2}, "O1": {"Vzz_1e21_V_per_m2": 2.61, "asymmetry": 0.76, "isotope": "17O", "quadrupole_coupling_size_MHz": 1.62, "highest_NQR_line_MHz": 0.445}, "O2": {"Vzz_1e21_V_per_m2": -2.18, "asymmetry": 0.86, "isotope": "17O", "quadrupole_coupling_size_MHz": 1.35, "highest_NQR_line_MHz": 0.366}, "O3": {"Vzz_1e21_V_per_m2": -3.33, "asymmetry": 0.76, "isotope": "17O", "quadrupole_coupling_size_MHz": 2.06, "highest_NQR_line_MHz": 0.567}}}, "ground_state": {"method": "r²SCAN+U", "program": "dft", "energy_above_hull_meV_per_atom": 56, "magnetic_order": "antiferromagnetic"}, "notes_on_the_results": {"notes": ["Where the asymmetry is near 1, Vzz's sign and axis say little.", "The remaining notes are on the crystal's structure and ground state.", "The crystal's relaxation began in space group R-3 with 10 atoms in the primitive cell, and didn't keep that symmetry.", "The electrons with a U may settle in several states, and this is the lowest that a search found in this cell.", "In our tests on oxides of tetravalent or pentavalent Cr, so narrow a gap in r²SCAN with a U was typically a quarter of HSE06's. So it may be several times too narrow, though the only one that we could set against measurement was too wide."]}, "run_times": {"this_property": ["r²SCAN+U single point with electric field gradients (20 atoms, 196 k-points, spin-polarised): 1.7 min on 16 vCPUs (AMD EPYC)."]}}